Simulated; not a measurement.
{"property": "formation energy and charge levels of a defect in a 2D semiconductor or insulator", "host": "monolayer WSSe (Janus 2H)", "formula": "WSSe", "defect": "an interstitial of C inside the layer", "symbol": "C_i", "series": ["Interstitials in monolayer WSSe, with what is put in changing", "Monolayers with C as an interstitial, with the host changing"], "method": "Plane-wave PAW DFT in our DFT code, on a free-standing monolayer that repeats only in its plane, with no symmetry and no vibrations. r²SCAN+rVV10 made 80 rough relaxations in a cell of 48 sites at one k-point, from different sites, remade bonds, random moves and net spins, and from the lowest neutral shapes among 120 relaxations in a learned potential. The search had no starts from the learned potential PET-MAD. In 3,051 other cases its starts gave a neutral form over 0.1 eV (4% of a typical gap) below the other first starts' in 1.0%, and such a form of another defect in 2.4%. That test covered only neutral states. r²SCAN+rVV10 relaxed the lowest few at each charge in the main cell of 108 sites at Γ, and HSE06, which has no dispersion here, relaxed the lowest few of those, and each charge's shape at the next. r²SCAN+rVV10 also tried HSE06's lowest. rev-vdW-DF2 relaxed only r²SCAN+rVV10's lowest, or failing that HSE06's. Each of these three functionals has its own lattice, which is held. Forces were brought under 0.025 eV/Å. The charges from −2 to +2 were tried. The screened hybrid is a single point on HSE06's structure. It is r²SCAN with a share of exact exchange that follows the sheet's calculated screening, from 7% at short range to 100% at long range. Spin–orbit coupling is only in the values that name it, which are single points with any moment along the normal. Each listed charge's lowest state in the main cell was tested by our DFT code's search for lower electronic states. A charged cell is corrected to a lone defect by our own form of the dielectric-slab correction (after Komsa and others, Phys. Rev. X 4, 031044), with r²SCAN+rVV10's static polarisabilities and the far atoms' potentials.", "lab_check_and_known_error": "This kind missed its lab check for levels, sites and ionisation energies, and passed it for the type of doping. The levels were measured by tunnelling in Mo and W dichalcogenides on substrates, while these sheets are free, and are themselves uncertain by 0.1 to 0.35 eV. With spin–orbit shifts added, HSE06's one-electron levels missed 21 measured depths by 0.30 eV on average (14% of the gap, against a mark of 10%), mostly by being shallower, and ordered 87% of clearly different pairs rightly. Its charge transition levels missed 12 by 0.29 eV (15%), the screened hybrid's by 0.27 (14%), and both ordered only 55% rightly. HSE06 had the measured type of doping in 24 of 26 cases, and the site, shape or spin in 10 of 14, some of them measured on thicker crystals, and two hosts' ionisation energies missed by 3% on average. Before doubtful measurements were set aside those were 25 of 29, 10 of 15 and, for three hosts, 6%. No formation energy was checked against a measurement. In r²SCAN+rVV10, and mostly in Mo and W dichalcogenides, a cell about twice as large moved formation energies and levels by 0.02 eV on average (under 1% of the mean energy or gap), though a shallow carrier's can move by 0.2. In that functional VASP repeated 49 formation energies to 0.02 eV on average (0.7% of their mean size), and 99 levels to under 0.01 eV (0.3% of the gap). In 59 cases from across this kind, a search with three times the starts found an HSE06 state that was over 0.1 eV lower (4% of a typical gap) at 10 of 195 charges, by up to 0.85 eV, though at none in a Mo or W dichalcogenide.", "definitions": "A defect counts as named while its guests stay near their sites and no other atom leaves its own by most of a bond. Other defects of the same atoms, such as swaps, weren't searched in full. Charge transition levels are thermodynamic, between the lowest shapes and spins found at each charge, and include the weakly screened energy of charging a sheet in vacuum. Of the band gaps, only the screened hybrid's and G₀W₀'s have that energy too, so a level just beyond another method's edge (a negative depth) can be inside a free sheet's gap. The screened hybrid's depths can be a few tenths of an eV too large, as its gap is mostly wider than G₀W₀'s and lacks spin–orbit coupling. A substrate or a dielectric would narrow the gap, and make donors and acceptors shallower. A carrier spreads over the cell if its mean weight on the outer half of the atoms is over 60% of that on all. A charge that is only such a carrier isn't counted, and a method that doesn't hold a charge has no value for its levels. A defect that is positive at mid-gap acts as a donor, and one that is negative as an acceptor, while a neutral one may still be a deep trap. There two charges are given where a level lies within 0.1 eV, and a neutral defect's spread carrier counts as given up. The screening length is 2π times the in-plane polarisability. One-electron levels are Kohn–Sham eigenvalues above that method's valence band, aligned by the far atoms with no charge correction. They're among the ten bands on either side of the last filled one, less those that spread over the cell. Without spin or spin–orbit coupling each holds two electrons. HSE06's solid reservoirs have r²SCAN+rVV10's cells, which are scaled to its own minimum unless they hold layers, chains or molecules. In a limit that is rich in one of the host's elements, the monolayer sets the other's, and no further compound is considered. A method in which the monolayer is unstable against its elements has no such limits. Heights count from the bent sheet, and nearest atoms are in Å from the defect's middle, with z along the normal. Moments are Hirshfeld's. A small v is a vacancy.", "notes": ["In HSE06 and r²SCAN+rVV10 neutral C_i is metastable, since the same atoms are lower as another defect, which is described at the end. No barrier between them was calculated, and no other neutral value is of that form.", "At the charge -1, HSE06 didn't hold a further electron at the defect.", "In r²SCAN+rVV10 the level to the charge -2 lies well inside the conduction band, and isn't listed."], "host_values": {"vacuum": "Energies count from the mean of the two faces' vacuum levels. In HSE06 that of the S face, at positive z, lies 0.74 eV above the Se face's.", "lattice_constants_Å": {"HSE06": [3.222], "r²SCAN+rVV10": [3.234], "rev-vdW-DF2": [3.238]}, "bonds_in_HSE06_Å": {"W–S": [2.41], "W–Se": [2.52]}, "band_gap_eV": {"HSE06": 2.24, "screened hybrid": 2.76, "r²SCAN+rVV10": 1.85, "rev-vdW-DF2": 1.74, "r²SCAN+rVV10 with spin–orbit coupling": 1.58, "G₀W₀ from r²SCAN, on HSE06's structure": 2.54}, "valence_band_from_the_vacuum_eV": {"HSE06": -5.82, "screened hybrid": -6.12, "r²SCAN+rVV10": -5.67, "rev-vdW-DF2": -5.64, "r²SCAN+rVV10 with spin–orbit coupling": -5.43}, "static_screening_length_in_r²SCAN+rVV10_Å": 41.2, "formation_energy_eV_per_formula_unit": {"HSE06": -2.31, "r²SCAN+rVV10": -2.05, "rev-vdW-DF2": -1.95}}, "formation_energy_when_neutral_eV": {"caution": "Some of these results are doubtful; see the notes after them.", "from graphite": {"HSE06": 4.46, "r²SCAN+rVV10": 4.33, "rev-vdW-DF2": 4.06}, "notes_on_the_results": {"caution": ["At the charge 0 the same atoms were 1.1 eV lower as another defect, in HSE06, which isn't counted."]}}, "energy_released_as_the_free_neutral_atom_joins_the_sheet_eV": {"HSE06": 3.23, "r²SCAN+rVV10": 3.38, "rev-vdW-DF2": 3.75}, "charge_with_the_Fermi_level_at_mid_gap": {"HSE06": "0", "screened hybrid": "0", "r²SCAN+rVV10": "0", "rev-vdW-DF2": "0"}, "charges_stable_within_the_gap": {"HSE06": [0], "screened hybrid": [1, 0]}, "charge_transition_levels": [{"transition": "(+2/+1)", "from_the_vacuum_eV": {"HSE06": -6.14, "screened hybrid": -6.19, "r²SCAN+rVV10": -6.24, "rev-vdW-DF2": -6.32, "r²SCAN+rVV10 with spin–orbit coupling": -6.23}, "above_the_valence_band_eV": {"HSE06": -0.33, "screened hybrid": -0.07, "r²SCAN+rVV10": -0.57, "rev-vdW-DF2": -0.68, "r²SCAN+rVV10 with spin–orbit coupling": -0.8}, "below_the_conduction_band_eV": {"HSE06": 2.57, "screened hybrid": 2.84, "r²SCAN+rVV10": 2.42, "rev-vdW-DF2": 2.42, "r²SCAN+rVV10 with spin–orbit coupling": 2.38}}, {"transition": "(+1/0)", "caution": "Some of these results are doubtful; see the notes after them.", "from_the_vacuum_eV": {"HSE06": -5.83, "screened hybrid": -5.83, "r²SCAN+rVV10": -5.81, "rev-vdW-DF2": -5.84, "r²SCAN+rVV10 with spin–orbit coupling": -5.78}, "above_the_valence_band_eV": {"HSE06": -0.02, "screened hybrid": 0.29, "r²SCAN+rVV10": -0.14, "rev-vdW-DF2": -0.2, "r²SCAN+rVV10 with spin–orbit coupling": -0.36}, "below_the_conduction_band_eV": {"HSE06": 2.26, "screened hybrid": 2.47, "r²SCAN+rVV10": 1.99, "rev-vdW-DF2": 1.94, "r²SCAN+rVV10 with spin–orbit coupling": 1.94}, "notes_on_the_results": {"caution": ["At the charge 0 the same atoms were 1.1 eV lower as another defect, in HSE06, which isn't counted."]}}], "agreement_of_the_methods": "HSE06, r²SCAN+rVV10 and rev-vdW-DF2 agree on the sign of the formation energy from the elements, and span 0.40 eV, or 9% of the largest. HSE06, screened hybrid, r²SCAN+rVV10 and rev-vdW-DF2 agree on its charge at mid-gap. From the vacuum, the 4 functionals' (+2/+1) levels span 0.18 eV, or 8% of HSE06's gap. From the vacuum, the 4 functionals' (+1/0) levels span 0.03 eV, or 1% of HSE06's gap.", "states": [{"charge": 2, "method": "HSE06", "net_spin_μB": 0, "structure": "One C lies 0.67 Å from the sheet's middle plane, in a hollow, with 2 S at 1.87 Å and 3 W at 1.95 and 2.23 (×2) Å.", "Bader_charges_e": ["C -0.83"], "one_electron_levels_in_the_gap_eV": {"HSE06": ["1.47: empty, 62% on W, 16% on Se, 15% on S, 6% on C", "1.63: empty, 54% on W, 21% on S, 16% on Se, 9% on C", "2.14 (×2): empty, 66% on W, 17% on Se, 15% on S", "2.20: empty, 54% on W, 25% on Se, 19% on S"], "r²SCAN+rVV10 with spin–orbit coupling": ["0.82 (×2): empty", "1.02 (×2): empty", "1.42 (×2): empty", "1.47 (×2): empty", "1.57 (×2): empty"]}, "charge_correction_eV": 3.06, "nearest_atoms": ["C 0.00 0.00 0.73", "S 1.18 1.05 1.73", "S -0.32 -1.55 1.73", "W 1.60 -0.92 0.08", "W -0.50 2.11 0.19", "W -2.07 -0.62 0.19", "S -2.19 1.27 1.73", "Se 1.21 1.10 -1.51", "Se -0.35 -1.60 -1.51", "Se -2.06 1.19 -1.55", "W 2.85 2.03 0.12", "W -0.33 -3.48 0.12", "S 3.07 -1.77 1.68"], "next_states_found": [{"higher_by_eV": {"HSE06": 0.08}, "net_spin_μB": 0, "structure": "One C lies 0.16 Å from the sheet's middle plane, in a hollow, with 1 S at 1.91 Å, 3 W at 1.95 (×2) and 2.40 Å and 1 Se at 2.12 Å."}]}, {"charge": 1, "method": "HSE06", "net_spin_μB": 1, "structure": "One C lies 0.16 Å from the sheet's middle plane, in a hollow, with 3 W at 1.99 (×2) and 2.19 Å, 1 S at 2.07 Å and 1 Se at 2.32 Å.", "largest_moments_μB": ["W 0.18", "W 0.16", "W 0.16", "C 0.12", "Se 0.06"], "Bader_charges_e": ["C -0.81"], "one_electron_levels_in_the_gap_eV": {"HSE06": ["0.18: up, filled, 48% on W, 21% on Se, 19% on S, 12% on C", "2.14: up, empty, 61% on W, 19% on Se, 16% on S", "2.22: up, empty, 58% on W, 24% on Se, 17% on S", "0.95: down, empty, 48% on W, 20% on Se, 18% on S, 14% on C"], "r²SCAN+rVV10 with spin–orbit coupling": ["0.31: empty", "1.49: empty"]}, "charge_correction_eV": 0.78, "nearest_atoms": ["C 0.00 0.00 0.19", "W 1.56 -1.24 0.11", "W -0.30 1.97 0.11", "S 1.30 0.75 1.61", "W -1.90 -1.09 0.15", "Se 1.33 0.77 -1.54", "S -0.21 -2.11 1.66", "S -1.94 0.87 1.66", "Se -0.24 -2.06 -1.57", "Se -1.91 0.83 -1.57", "W 2.95 1.71 0.11"]}, {"charge": 0, "method": "HSE06", "net_spin_μB": 0, "structure": "One C lies 0.08 Å from the sheet's middle plane, in a hollow, with 3 W at 2.04 Å.", "Bader_charges_e": ["C -0.79"], "one_electron_levels_in_the_gap_eV": {"HSE06": [], "r²SCAN+rVV10 with spin–orbit coupling": []}, "nearest_atoms": ["C 0.00 0.00 0.09", "W 1.77 -1.02 0.10", "W 0.00 2.04 0.10", "W -1.77 -1.02 0.10", "S 1.67 0.96 1.62", "S -1.67 0.96 1.62", "S 0.00 -1.92 1.62", "Se 1.65 0.95 -1.58", "Se -1.65 0.95 -1.58", "Se 0.00 -1.91 -1.58", "W 3.26 1.88 0.10", "W -3.26 1.88 0.10", "W 0.00 -3.76 0.10"]}], "lowest_neutral_shapes_of_the_search": [{"method": "r²SCAN+rVV10, roughly, in the small cell", "above_the_lowest_eV": 0.0, "net_spin_μB": 0, "structure": "One C lies 0.07 Å from the sheet's middle plane, in a hollow, with 3 W at 2.04 Å."}, {"method": "r²SCAN+rVV10, roughly, in the small cell", "above_the_lowest_eV": 1.4, "net_spin_μB": 0, "structure": "One C lies 1.01 Å from the sheet's middle plane, in a hollow, with 2 S at 1.78 and 1.90 Å and 3 W at 2.04, 2.11 and 2.77 Å. Of the host's atoms, these have drawn apart: S–W from 2.41 to 3.25 Å."}, {"method": "r²SCAN+rVV10, roughly, in the small cell", "above_the_lowest_eV": 1.42, "net_spin_μB": 0, "structure": "One C lies 0.47 Å from the sheet's middle plane, in a hollow, with 3 W at 1.96, 2.00 and 2.53 Å and 1 Se at 1.98 Å. Of the host's atoms, these have drawn apart: Se–W from 2.52 to 3.34 Å."}], "the_same_neutral_atoms_as_another_defect": {"lower_by_eV": {"HSE06": 1.14, "r²SCAN+rVV10": 1.15}, "method": "HSE06", "net_spin_μB": 0, "structure": "One Se lies 1.02 Å outwards and 0.58 Å sideways from a site of Se, with 1 C at 1.82 Å and 1 W at 2.83 Å. From it, that site's other neighbours are 2 W at 3.55 Å. One C lies 0.60 Å inwards and 0.22 Å sideways from a site of Se, with 1 Se at 1.82 Å and 3 W at 2.08 (×2) and 2.18 Å."}, "run_times": ["r²SCAN+rVV10 single point in our DFT code (48 atoms): 16 s on 4 vCPUs (AMD EPYC).", "r²SCAN+rVV10 rough relaxations of the search, up to eight in turn, in our DFT code, 14 runs (49 atoms): 144 to 1,651 s each on 4 vCPUs (AMD EPYC 9755).", "relaxations with a learned potential, and not DFT (49 atoms): 8 s on one shared H100.", "r²SCAN+rVV10 single point in our DFT code, 5 runs (108 to 109 atoms): 33 to 119 s each on 16 vCPUs (AMD EPYC, AMD EPYC 9755, Intel Xeon 6975P-C).", "r²SCAN+rVV10 relaxation in our DFT code, 11 runs (109 atoms): 102 to 275 s each on 16 vCPUs (AMD EPYC 9755, Intel Xeon 6975P-C).", "HSE06 single point in our DFT code (108 atoms): 14 s on one H200.", "HSE06 relaxation in our DFT code, 11 runs (109 atoms): 14 to 28 s each on one H100.", "r²SCAN+rVV10 search for a lower electronic state in our DFT code, 5 runs (109 atoms): 465 to 650 s each on 16 vCPUs (AMD EPYC 9755, Intel Xeon 6975P-C).", "HSE06 search for a lower electronic state in our DFT code, 5 runs (109 atoms): 35 to 55 s each on one H100.", "screened hybrid single point in our DFT code (108 atoms): 34 s on one H200.", "screened hybrid single point with a search for a lower electronic state in our DFT code, 3 runs (109 atoms): 38 to 85 s each on one H100.", "rev-vdW-DF2 single point in our DFT code (108 atoms): 26 s on 16 vCPUs (AMD EPYC).", "rev-vdW-DF2 relaxation with a search for a lower electronic state in our DFT code, 3 runs (109 atoms): 126 to 332 s each on 16 vCPUs (AMD EPYC 9755).", "r²SCAN+rVV10 spin–orbit single point in our DFT code (108 atoms): 15 s on one H200.", "r²SCAN+rVV10 spin–orbit single point with a search for a lower electronic state in our DFT code, 3 runs (109 atoms): 18 to 46 s each on one H100."]}